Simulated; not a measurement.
{"formula": "Ga2GeO5", "space_group": "Cmcm", "property": "point defect", "of": {"defect": "Cl on O's site", "site": ["O", "8f", 0, 0.0549, 0.6157]}, "method": {"name": "HSE06 supercell at one k-point, with the atoms held where r²SCAN left them after a search in PBEsol, and corrected for its size", "program": "VASP 6.6.1, with our DFT code for the band gap and the permittivities, and pydefect 0.10.1 for the correction"}, "notes": ["Only the nearest neighbours are listed, so longer bonds may be left out.", "The remaining notes are on the crystal's structure and ground state.", "The gap in r²SCAN is typically 20 to 30% too narrow, by our tests."], "caution": "Some of these results are doubtful; see the notes after them.", "structure": {"cell": {"a": 3.65, "b": 9.767, "c": 9.594}, "sites": [["Ga", "8f", 0, 0.133, 0.0678], ["Ge", "4c", 0, 0.8149, 0.25], ["O", "4c", 0, 0.2566, 0.25], ["O", "8f", 0, 0.0549, 0.6157], ["O", "8f", 0, 0.3112, 0.589]], "relaxed_in": "r²SCAN", "starting_structure": "a calculated one from the Alexandria database"}, "values": {"host_band_gap_eV": 4.55, "stable_charges": [1, 0], "further_charges_may_be_stable": true, "transition_levels": [{"charges": "+1/0", "above_valence_band_eV": 4.53, "below_conduction_band_eV": 0.02, "kind": "shallow donor"}]}, "ground_state": {"method": "r²SCAN", "program": "our DFT code", "energy_above_hull_meV_per_atom": 56, "magnetic_order": "none"}, "notes_on_the_results": {"notes": ["Charges from +1 to −1 were calculated, in a supercell of 80 atoms whose images lie 9.6 Å apart. There, at one mean-value k-point, away from Γ, VASP relaxed 14 defect structures with PBEsol, and then, with r²SCAN, the best at each charge that the defect held. A relaxation stops, often at its first step in the second functional, once it is predicted to gain under 4 meV more in the first or 8 meV in the second, and that gain is counted. One that runs out of steps may have up to 50 meV left. The size correction (after Kumagai and Oba) uses a static permittivity of 10 to 36 by axis. Of three sites it is on the one that is lowest at a charge of +1, by 0.15 and 0.42 eV in PBEsol. Its other charges were started only there, and on another site its levels may differ.", "VASP then ran HSE06 on three of the defect's structures and on the perfect cell, with the atoms held. Those are the states that were stable in r²SCAN or might become so, and the hybrid hasn't tested any other charge. The valence-band top is the perfect cell's highest level, moved by r²SCAN's step from its k-point to the true top, and the gap of 4.5 eV is HSE06's by our DFT code.", "As the Fermi level rises through the gap, the defect's charge goes from +1 to 0. (+1/0) is shallow: no deeper state of its electron was found, and a hydrogen-like model with a calculated band mass of 0.28 free-electron masses binds it by roughly 0.016 eV. No negative state was found to be stable in the gap (but no starting structure put a second electron into the first one's distortion).", "Counting from the valence-band top, the study from r²SCAN's energies, in the same gap, has (+1/0) at 4.48 eV. That study's energy at a charge of 0 isn't plain r²SCAN's, whose self-interaction tends to spread a carrier. The trapped electron's energy is taken from its orbital, as calculated in the same structure without that carrier. Not all of that study's levels are settled.", "At a charge of +1, it has 2 Ga at 2.27 to 2.44 Å, 1 Ge at 2.27 Å and 5 O at 2.62 to 2.76 Å, where O had 1 Ge at 1.81 Å, 2 Ga at 1.89 to 1.92 Å and 4 O at 2.47 to 2.90 Å, and lies 0.8 Å off the site.", "At a charge of −1 the extra electrons spread widely from each of the search's usual starting structures that settled in PBEsol, whose conduction band lies too low. So four distorted starting structures were relaxed again at a k-point where that band lies 1.17 eV higher. The lowest structure that kept those electrons localised was relaxed in r²SCAN at the usual k-point, and kept them there too.", "A shallow level's depth isn't the hybrid's own, since the model takes its mass and permittivity from the study in r²SCAN. HSE06 often makes so wide a gap too narrow, by a few tenths of an eV or, in the widest, by over 2 eV, so levels may lie further from one edge or both than is given, and one just inside the true gap may be missed."], "on_the_method": {"known_error": "Twenty donors' levels were 0.13 eV from measured ones on average, but the eight deeper than 0.1 eV were 0.3 off and the worst 1.2."}}, "run_times": {"this_property": ["Our DFT code, r²SCAN single point (16 atoms, 81 k-points): 7 s on 4 vCPUs (AMD EPYC).", "Our DFT code, HSE06 single point with band energies (16 atoms, 30 k-points, bands at 3 k-points): 43 s on 16 vCPUs (AMD EPYC).", "Our DFT code, r²SCAN single point with band energies (16 atoms, 108 k-points, bands at 4 k-points): 9 s on 4 vCPUs (AMD EPYC).", "Our DFT code, r²SCAN DFPT Γ-point phonons, permittivity and Born charges with their ground state (16 atoms, 81 k-points, further k-points of its own for the field's response): 37 s on 16 vCPUs (AMD EPYC).", "pydefect, finite-size charge corrections, 21 runs: 2 to 5 s each on 4 vCPUs (AMD EPYC), summing to 66 s.", "Its runs, timed or not, include those on the perfect crystal, and the semilocal search for the defect's structures."]}}